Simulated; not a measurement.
{"formula": "Ba2PdNbO6", "space_group": "Fm-3m", "property": "electric field gradients and quadrupole couplings", "method": {"name": "r²SCAN", "program": "dft", "known_error": "In our tests on 74 crystals, none a known magnet or with a U, 83 quadrupole couplings lay typically 10% from the measured ones, but small ones can be far off, and in four salts with nearly degenerate d orbitals Fe's Mössbauer splittings were mostly 1.6 to 3 times too large."}, "notes": ["The gradients are for atoms at rest. Vzz is the tensor's principal value of largest size. A coupling is the size of eQVzz/h, for the isotope's tabulated quadrupole moment Q (Stone, IAEA, INDC(NDS)-0833, 2021).", "The gradients are those of the magnetic state, whose order, uneven filling of the orbitals or slight distortion can give a site a gradient or an asymmetry that the structure's symmetry forbids. Where it makes a site's atoms differ, the largest is given. An NQR line leaves out the hyperfine field of that order, which would split it.", "The remaining notes are on the crystal's structure and ground state.", "Without a U, r²SCAN can turn an insulating oxide or halide with moments into a metal.", "r²SCAN can give a metal moments that are too large, or that the real one lacks, and can choose the wrong order."], "caution": "Some of these results are doubtful; see the notes after them.", "structure": {"cell": {"a": 8.189}, "sites": [["Ba", "8c", 0.25, 0.25, 0.25], ["Pd", "4a", 0, 0, 0], ["Nb", "4b", 0.5, 0.5, 0.5], ["O", "24e", 0.2576, 0, 0]], "relaxed_in": "r²SCAN", "starting_structure": "a calculated one from the Alexandria database"}, "values": {"sites": {"Ba": {"Vzz_1e21_V_per_m2": -0.01}, "Pd": {"Vzz_1e21_V_per_m2": null}, "Nb": {"Vzz_1e21_V_per_m2": null}, "O": {"Vzz_1e21_V_per_m2": 8.62, "asymmetry": 0.0, "Vzz_axis": "along ⟨100⟩ (along its bonds to Nb and Pd)", "isotope": "17O", "quadrupole_coupling_size_MHz": 5.33, "highest_NQR_line_MHz": 1.6}}}, "ground_state": {"method": "r²SCAN", "program": "dft", "energy_above_hull_meV_per_atom": 45, "magnetic_order": "antiferromagnetic"}, "notes_on_the_results": {"notes": ["In 10²¹ V/m², Vzz comes out as +0.2 (asymmetry 0.00) at Pd. That isn't given as a value, since it's what is left of large parts that cancel, on which our codes have disagreed.", "In 10²¹ V/m², Vzz comes out as −0.06 (asymmetry 0.00) at Nb. That isn't given as a value, since it changes much with the k-points.", "Among the atoms of O, Vzz lies along 3 different directions.", "By Löwdin's projections, O's p orbital along the axis of Vzz holds 1.51 electrons, and the two across it 1.71 each on average. These counts move charge from anions to cations, so they compare only between sites with like neighbours, and to about 0.03 electron. In our tests an imbalance of under 0.2 electron followed the gradient poorly.", "At Ba, a coarser mesh of k-points may change the gradient by up to a quarter, or by 0.04 × 10²¹ V/m² where it is small.", "At Ba the asymmetry comes out as 0.00, and 137Ba's coupling and highest NQR line as 0.057 and 0.029 MHz. Only Vzz is given as a value, and it shows only that the gradient is near zero, since in a metal so small a one may be mostly the k-mesh's noise.", "The remaining notes are on the crystal's structure and ground state.", "The Pd ions lie on a symmetry axis and, by a rough count from the net moment, may have their d level partly filled, and no run started from a Jahn–Teller distortion that alternates from ion to ion. So r²SCAN could have missed a gap that needs such a distortion, or an order of the orbitals or charges."]}, "run_times": {"this_property": ["r²SCAN single point with electric field gradients, 2 runs (20 atoms, spin-polarised): 28 s (360 k-points) and 64 s (720 k-points) on 16 vCPUs (Intel Xeon).", "r²SCAN single point (20 atoms, 432 k-points, spin-polarised): 54 s on 16 vCPUs (Intel Xeon).", "Together these used 39 vCPU-minutes."]}}